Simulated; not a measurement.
{"formula": "InBi", "space_group": "Fm-3m", "property": "Bader charges", "method": {"name": "r²SCAN+rVV10, with Bader's analysis of the density", "program": "our DFT code", "known_error": "In our tests on over 100 crystals, our DFT code's and VASP's mean charges of an element differed by 0.01 e in the median, and by about 0.3 e at most, in perchlorates, where our DFT code's match a calculation with all the electrons."}, "notes": ["A Bader charge is not an oxidation state: in a salt it's usually smaller, and in an alloy it also counts how the atoms share the space.", "Our own script averages the atoms' charges, and gives any maximum of the density on a bond between two like atoms of a non-metal or metalloid to those atoms.", "Electrons between the atoms, as in an electride, count as an atom's unless the density has a maximum there.", "The values leave out spin–orbit coupling."], "caution": "The crystal's structure or ground state is in some doubt; see the notes after the results.", "structure": {"cell": {"a": 6.219}, "sites": [["In", "4a", 0, 0, 0], ["Bi", "4b", 0.5, 0.5, 0.5]], "relaxed_in": "r²SCAN+rVV10", "starting_structure": "a calculated one from the Alexandria database"}, "values": {"mean_charges_e": {"In": 0.31, "Bi": -0.31}, "mean_basin_volumes_Å3": {"In": 25.3, "Bi": 34.8}}, "ground_state": {"method": "r²SCAN+rVV10", "program": "our DFT code", "energy_above_hull_meV_per_atom": 60, "magnetic_order": "none"}, "notes_on_the_results": {"notes": ["The remaining notes are on the crystal's structure and ground state.", "The crystal's relaxation began in space group Imm2 with 6 atoms in the primitive cell, and ended within 0.03 Å of the higher symmetry of space group Fm-3m.", "The crystal lies 60 meV per atom above another structure of this formula, one from the Materials Project in space group F-43m.", "Another structure of this formula, a measured one (COD 9008957) in space group P4/nmm, lies 47 meV per atom below the crystal.", "Spin–orbit coupling takes the ground state's density of states at the Fermi level from 0.61 to 0.46 per eV per atom."]}, "run_times": {"this_property": ["Our DFT code, r²SCAN+rVV10 single point with Bader charges (2 atoms, 15×15×15 k-mesh): 8 s on 4 vCPUs (Intel Xeon)."]}}